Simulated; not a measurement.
{"formula": "Ba2Ir2Al3", "space_group": "C2/m", "property": "Mössbauer parameters", "of": {"nucleus": "193Ir"}, "method": {"name": "r²SCAN", "program": "dft", "known_error": "These runs use's own PAW data, which differ from the ground state's."}, "notes": ["Spin–orbit coupling is left out, which can move the gradients at and beside Ir. In our tests it moved some heavy elements' by next to nothing, and Bi's in Bi₂Se₃ by over half.", "Where the asymmetry is near 1, the signs and Vzz's axis say little."], "values": {"sites": {"Ir": {"isomer_shift_mm_per_s": 0.93, "quadrupole_splitting_mm_per_s": -5.43, "Vzz_1e21_V_per_m2": -30.8, "asymmetry": 0.96, "Vzz_axis": "at 55° to its shortest bond (to Al)"}}}, "structure": {"cell": {"a": 11.958, "b": 4.142, "c": 7.897, "beta": 123.09}, "sites": [["Ba", "4i", 0.3604, 0, 0.2403], ["Ir", "4i", 0.3845, 0, 0.7866], ["Al", "2a", 0, 0, 0], ["Al", "4i", 0.1647, 0, 0.4306]], "relaxed_in": "r²SCAN", "starting_structure": "a calculated one from the Alexandria database"}, "ground_state": {"method": "r²SCAN", "program": "dft", "energy_above_hull_meV_per_atom": null, "magnetic_order": "none"}, "notes_on_the_results": {"notes": ["The parameters are for atoms at rest. Velocities are for the γ ray of 73 keV. The splitting has the sign of eQVzz, for the ground level's tabulated quadrupole moment Q of +751 mb (Stone, IAEA, INDC(NDS)-0833, 2021).", "By Löwdin's projections in the DFT code, Ir's d orbitals hold 8.23 electrons, and dxy + dx²−y² − (dxz + dyz)/2 − dz² is +0.12, with z along the axis of Vzz. These counts move charge from anions to cations, so they compare only between sites with like neighbours, and to about 0.03 electron. A positive imbalance makes Vzz more positive, but uneven p orbitals, which aren't counted, often outweigh it.", "The isomer shift is against Ir metal, from the density at the nucleus by a straight line that is fitted to the measured shifts of 7 sites. So few sites make the known error itself unsure, and five of them are complex ions, which we calculated in salts of our own choice.", "The remaining notes are on the crystal's structure and ground state.", "We don't give the energy above the hull, which is in doubt."]}, "run_times": {"this_property": ["r²SCAN single point with electric field gradients (7 atoms, 2,700 k-points): 1.8 min on 4 vCPUs (Intel Xeon).", "r²SCAN single point with electric field gradients on a coarser k-mesh as a check (7 atoms, 1,120 k-points): 32 s on 4 vCPUs (Intel Xeon).", "r²SCAN single point (7 atoms, 576 k-points): 9 s on 16 vCPUs (AMD EPYC).", "Together these used 12 vCPU-minutes."]}}